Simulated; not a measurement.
{"formula": "Y3Mg3RhCu2", "space_group": "P-62m", "property": "orbital make-up of the electronic states", "method": {"name": "r²SCAN, with Löwdin's projections of the states", "program": "our DFT code", "known_error": "In our tests on 61 crystals, our DFT code and VASP agreed within 0.05 eV on a centre and 1 point on a share nine times in ten, but another choice of orbitals often changes a share by 10 to 60% of itself, and typically moves a centre by 0.1 eV, or by 0.3 for an early metal's d and 0.7 for a metal's p."}, "notes": ["Our DFT code projects the states on free atoms' orbitals, made orthogonal by Löwdin's method, and our own script averages over energy, so counts and shares are approximate.", "A shell's centre is the mean energy of the middle 80% of its filled states, over all its element's atoms, and its marks are the means around their 10% and 90% points. Its count includes its share of the bonds, so a formally empty shell has one too.", "Energies are from the Fermi level, and states are counted down to −12 eV, or −17 for Y 4d. A shell may have gaps between its marks, so its centre is a mean and needn't be a level. Weight in a distant band can pull a mark far out, and the centre too.", "Densities of states are of both spins, and are converged to about 5%, except beside narrow peaks and in dips. Those at the Fermi level are averaged over about 0.1 eV, so beside a steep edge they take in its tail.", "The rest of the states lies in shells that aren't named, such as most elements' outer s, or in no orbital, as between the atoms. Most metals' empty p shells aren't projected on, so their neighbours' counts and shares take in part of that weight.", "The d shell of Y is wide enough to take in part of the neighbours' states, so its weight in the filled states and at the Fermi level can be too high."], "structure": {"cell": {"a": 7.292, "c": 4.151}, "sites": [["Y", "3f", 0.4077, 0, 0], ["Mg", "3g", 0.7595, 0, 0.5], ["Rh", "1a", 0, 0, 0], ["Cu", "2d", "1/3", "2/3", 0.5]], "relaxed_in": "r²SCAN", "starting_structure": "a calculated one from the Open Quantum Materials Database"}, "values": {"filled_shells": {"Y 4d": {"electrons_per_atom": 2.3, "centre_eV": -1.85, "lower_mark_eV": -3.9, "upper_mark_eV": -0.2}, "Rh 4d": {"electrons_per_atom": 8.8, "centre_eV": -2.29, "lower_mark_eV": -3.1, "upper_mark_eV": -1.3}, "Cu 3d": {"electrons_per_atom": 9.7, "centre_eV": -3.26, "lower_mark_eV": -3.5, "upper_mark_eV": -2.9}}, "states_at_the_fermi_level_per_eV_per_atom": 0.94, "mean_states_per_eV_per_atom_in_ranges_from_the_fermi_level": {"−1.5 to 0 eV": 0.53, "−0.3 to 0 eV": 0.69, "0 to 0.3 eV": 1.09, "0 to 1.5 eV": 0.65}, "shares_at_the_fermi_level_percent": {"Y 4d": 55, "Rh 4d": 5, "Cu 3d": 2, "the rest": 38}, "states_at_the_fermi_level_per_eV_per_atom_of_its_element": {"Y 4d": 1.55, "Rh 4d": 0.45, "Cu 3d": 0.092}}, "ground_state": {"method": "r²SCAN", "program": "our DFT code", "energy_above_hull_meV_per_atom": 32, "magnetic_order": "none"}, "notes_on_the_results": {"notes": ["Within 1.5 eV of the Fermi level the density of states, per eV and atom and averaged over about 0.1 eV, is highest (1.14) at +0.30 eV. It stays above half of that from −0.23 to +0.68 eV. Within 1.5 eV of the Fermi level it is lowest (0.28) at +1.30 eV."]}, "run_times": {"this_property": ["Our DFT code, r²SCAN single point with density of states (9 atoms, 324 k-points, 1,936-point k-mesh for the density of states): 21 s on 16 vCPUs (AMD EPYC)."]}}